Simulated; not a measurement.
{"material": "amorphous Al₀.₅B₀.₅O₀.₉₁N₀.₃₉ on 4H-SiC", "family": "amorphous insulators on GaN and silicon carbide", "design": {"channel": "4H-SiC", "host": "B", "guest": "Al", "share": 0.5, "nitrogen": 0.3}, "what": "one periodic stack of amorphous Al₀.₅B₀.₅O₀.₉₁N₀.₃₉ and 4H-SiC(0001), with two interfaces", "formula": "Al27B27C120H24N24O57Si120", "method": "Quenched from the melt with the learned potential PET-MAD, and partly relaxed in r²SCAN with the channel's inner planes held. The barriers use this stack's line-up, HSE06 edges for the channel, and dielectric-dependent PBE0 edges for the vibrating glass. The channel is two mirrored halves, whose backs are capped with hydrogen and face each other across a gap.", "check_against_measurements": {"summary": "Barriers for holes were compared with 18 photoemission values from three groups, mostly of simple oxides on GaN. A change of insulator within one group's values was 0.63 eV off, against 1.03 eV for predicting no change, but among the metal oxides alone it was hardly better than predicting no change. Barriers for electrons failed the same check (1.6 eV off, no better than no change), and oxynitrides, the interface's own dipole and the other properties are unchecked.", "properties": {"barrier for holes": {"bar": "missed, with an error in a change of 0.63 eV, where 0.5 was allowed and predicting no change gives 1.03", "least_change_taken_as_resolved": "0.65 eV"}}, "failed": {"barrier for electrons": "an error in a change of 1.63 eV, against a bar of 0.50 and 1.60 for predicting no change"}}, "known_limit": "Against 12 measured cases on GaN and SiC, ten of this method's conduction edges were within about 0.8 eV, as often high as low. MgO's was about 3 eV too low, and that of an oxide of Al and Ti 1.5 eV too high. So a change in the barrier for electrons between insulators was no better than predicting none.", "caveats": ["By our own rule, a cell is partly crystallised if its cations' strongest Bragg peak is over half a perfect crystal's. Glassy ones have 0.15 to 0.4 of it, and some lie between.", "The hybrid's gaps of these glasses can miss those of real films by about 2 eV either way. Silica's is 9.9 eV against a measured 8.9 (Afanas'ev and Stesmans, 2000), and MgO's barriers on GaN are 2.3 eV for holes and 0.1 for electrons, against a measured 1.2 and 2.8 (Supardan and colleagues, 2019)."], "against_photoemission": "This very pair wasn't compared. In the check's Al₂O₃ on 4H-SiC, the insulator's conduction edge over the channel's valence edge is 0.82 eV below one group's measured value, and the barrier for holes is 0.71 eV above one group's measured value. In the check's Al₂Hf₂O₇ on 4H-SiC, the insulator's conduction edge over the channel's valence edge is 0.24 eV below one group's measured value, and the barrier for holes is 1.01 eV above one group's measured value. Nitrogen moves the valence edge, and this design may miss by another amount.", "quench_ps": 13.8, "partly_crystallised": false, "strongest_bragg_peak_of_the_cations": 0.154, "barriers_ev": {"electrons": 1.139, "holes": 2.522}, "r2scan_gap_at_one_k_point_ev": 2.613, "largest_force_left_ev_angstrom": 0.114, "structure_from_learned_potential": {"lattice_angstrom": [[9.228, 5.328, 0.0], [-9.228, 5.328, 0.0], [0.0, 0.0, 47.545]], "sites_fractional": [["Si", 0.0144, 0.5125, 0.5766], ["Si", 0.1695, 0.8459, 0.5752], ["Si", 0.9953, 0.0008, 0.5744], ["Si", 0.167, 0.3317, 0.5762], ["Si", 0.3356, 0.6786, 0.5786], ["Si", 0.3313, 0.1702, 0.5758], ["Si", 0.4988, 0.5029, 0.5776], ["Si", 0.6719, 0.8419, 0.5786], ["Si", 0.5028, 0.0077, 0.5745], ["Si", 0.6667, 0.336, 0.5763], ["Si", 0.8263, 0.6611, 0.5793], ["Si", 0.8456, 0.1794, 0.5771], ["C", 0.1728, 0.6793, 0.5628], ["C", 0.3368, 0.008, 0.5619], ["C", 0.1656, 0.1662, 0.5621], ["C", 0.3328, 0.5053, 0.565], ["C", 0.5042, 0.8387, 0.5643], ["C", 0.4999, 0.3366, 0.563], ["C", 0.6665, 0.6714, 0.5645], ["C", 0.8327, 0.0069, 0.5629], ["C", 0.6735, 0.1729, 0.5637], ["C", 0.8377, 0.5017, 0.5647], ["C", 0.9949, 0.8316, 0.5638], ["C", 0.0069, 0.3421, 0.5629], ["Si", 0.1679, 0.6688, 0.5234], ["Si", 0.3338, 0.0014, 0.5228], ["Si", 0.1667, 0.1666, 0.5229], ["Si", 0.3333, 0.5014, 0.5244], ["Si", 0.5007, 0.8333, 0.524], ["Si", 0.4998, 0.3339, 0.5235], ["Si", 0.6667, 0.6678, 0.5244], ["Si", 0.8324, 0.001, 0.5234], ["Si", 0.6685, 0.168, 0.5236], ["Si", 0.8342, 0.5006, 0.5242], ["Si", 0.9981, 0.8318, 0.5238], ["Si", 0.0012, 0.3349, 0.5234], ["C", 0.1667, 0.5, 0.5103], ["C", 0.3333, 0.8333, 0.5103], ["C", 0.1667, 1.0, 0.5103], ["C", 0.3333, 0.3333, 0.5103], ["C", 0.5, 0.6667, 0.5103], ["C", 0.5, 0.1667, 0.5103], ["C", 0.6667, 0.5, 0.5103], ["C", 0.8333, 0.8333, 0.5103], ["C", 0.6667, 1.0, 0.5103], ["C", 0.8333, 0.3333, 0.5103], ["C", 0.0, 0.6667, 0.5103], ["C", 0.0, 0.1667, 0.5103], ["Si", 0.1667, 0.5, 0.4705], ["Si", 0.3333, 0.8333, 0.4705], ["Si", 0.1667, 1.0, 0.4705], ["Si", 0.3333, 0.3333, 0.4705], ["Si", 0.5, 0.6667, 0.4705], ["Si", 0.5, 0.1667, 0.4705], ["Si", 0.6667, 0.5, 0.4705], ["Si", 0.8333, 0.8333, 0.4705], ["Si", 0.6667, 1.0, 0.4705], ["Si", 0.8333, 0.3333, 0.4705], ["Si", 0.0, 0.6667, 0.4705], ["Si", 0.0, 0.1667, 0.4705], ["C", 0.1667, 0.6667, 0.4572], ["C", 0.3333, 0.0, 0.4572], ["C", 0.1667, 0.1667, 0.4572], ["C", 0.3333, 0.5, 0.4572], ["C", 0.5, 0.8333, 0.4572], ["C", 0.5, 0.3333, 0.4572], ["C", 0.6667, 0.6667, 0.4572], ["C", 0.8333, 0.0, 0.4572], ["C", 0.6667, 0.1667, 0.4572], ["C", 0.8333, 0.5, 0.4572], ["C", 0.0, 0.8333, 0.4572], ["C", 0.0, 0.3333, 0.4572], ["Si", 0.1667, 0.6667, 0.4175], ["Si", 0.3333, 0.0, 0.4175], ["Si", 0.1667, 0.1667, 0.4175], ["Si", 0.3333, 0.5, 0.4175], ["Si", 0.5, 0.8333, 0.4175], ["Si", 0.5, 0.3333, 0.4175], ["Si", 0.6667, 0.6667, 0.4175], ["Si", 0.8333, 0.0, 0.4175], ["Si", 0.6667, 0.1667, 0.4175], ["Si", 0.8333, 0.5, 0.4175], ["Si", 0.0, 0.8333, 0.4175], ["Si", 0.0, 0.3333, 0.4175], ["C", 1.0, 0.5, 0.4044], ["C", 0.1667, 0.8333, 0.4044], ["C", 0.0, 0.0, 0.4044], ["C", 0.1667, 0.3333, 0.4044], ["C", 0.3333, 0.6667, 0.4044], ["C", 0.3333, 0.1667, 0.4044], ["C", 0.5, 0.5, 0.4044], ["C", 0.6667, 0.8333, 0.4044], ["C", 0.5, 1.0, 0.4044], ["C", 0.6667, 0.3333, 0.4044], ["C", 0.8333, 0.6667, 0.4044], ["C", 0.8333, 0.1667, 0.4044], ["Si", 1.0, 0.5, 0.3646], ["Si", 0.1667, 0.8333, 0.3646], ["Si", 0.0, 0.0, 0.3646], ["Si", 0.1667, 0.3333, 0.3646], ["Si", 0.3333, 0.6667, 0.3646], ["Si", 0.3333, 0.1667, 0.3646], ["Si", 0.5, 0.5, 0.3646], ["Si", 0.6667, 0.8333, 0.3646], ["Si", 0.5, 1.0, 0.3646], ["Si", 0.6667, 0.3333, 0.3646], ["Si", 0.8333, 0.6667, 0.3646], ["Si", 0.8333, 0.1667, 0.3646], ["C", 0.1667, 0.6667, 0.3513], ["C", 0.3333, 0.0, 0.3513], ["C", 0.1667, 0.1667, 0.3513], ["C", 0.3333, 0.5, 0.3513], ["C", 0.5, 0.8333, 0.3513], ["C", 0.5, 0.3333, 0.3513], ["C", 0.6667, 0.6667, 0.3513], ["C", 0.8333, 0.0, 0.3513], ["C", 0.6667, 0.1667, 0.3513], ["C", 0.8333, 0.5, 0.3513], ["C", 0.0, 0.8333, 0.3513], ["C", 0.0, 0.3333, 0.3513], ["H", 0.1667, 0.6667, 0.3288], ["H", 0.3333, 0.0, 0.3288], ["H", 0.1667, 0.1667, 0.3288], ["H", 0.3333, 0.5, 0.3288], ["H", 0.5, 0.8333, 0.3288], ["H", 0.5, 0.3333, 0.3288], ["H", 0.6667, 0.6667, 0.3288], ["H", 0.8333, 0.0, 0.3288], ["H", 0.6667, 0.1667, 0.3288], ["H", 0.8333, 0.5, 0.3288], ["H", 0.0, 0.8333, 0.3288], ["H", 0.0, 0.3333, 0.3288], ["Si", 0.0063, 0.5038, 0.0029], ["Si", 0.1664, 0.8442, 0.0004], ["Si", 0.9981, 0.9967, 0.0008], ["Si", 0.1639, 0.3326, 0.9985], ["Si", 0.3269, 0.6692, 0.0012], ["Si", 0.3395, 0.1693, 0.0001], ["Si", 0.5027, 0.5115, 0.9986], ["Si", 0.6654, 0.8325, 0.0014], ["Si", 0.4947, 0.997, 0.9998], ["Si", 0.671, 0.3366, 0.9988], ["Si", 0.8379, 0.6632, 0.9986], ["Si", 0.8314, 0.1684, 0.9995], ["C", 0.1674, 0.6755, 0.0145], ["C", 0.335, 0.0036, 0.015], ["C", 0.1684, 0.1674, 0.0119], ["C", 0.3316, 0.5017, 0.0121], ["C", 0.4985, 0.8324, 0.0134], ["C", 0.5032, 0.3417, 0.0111], ["C", 0.6713, 0.6686, 0.0127], ["C", 0.8322, 0.0014, 0.0125], ["C", 0.6638, 0.1656, 0.0123], ["C", 0.8356, 0.4994, 0.014], ["C", 0.9969, 0.8316, 0.0138], ["C", 0.9993, 0.3316, 0.0138], ["Si", 0.1669, 0.669, 0.0536], ["Si", 0.3336, 0.0005, 0.0536], ["Si", 0.1673, 0.1669, 0.0524], ["Si", 0.3329, 0.4999, 0.0525], ["Si", 0.4993, 0.8333, 0.0531], ["Si", 0.5008, 0.3353, 0.0521], ["Si", 0.6678, 0.6666, 0.0527], ["Si", 0.8332, 0.0004, 0.0528], ["Si", 0.6661, 0.1667, 0.0524], ["Si", 0.8334, 0.4999, 0.0531], ["Si", 0.9994, 0.8324, 0.0531], ["Si", 0.9996, 0.3324, 0.0531], ["C", 0.1667, 0.5, 0.0661], ["C", 0.3333, 0.8333, 0.0661], ["C", 0.1667, 1.0, 0.0661], ["C", 0.3333, 0.3333, 0.0661], ["C", 0.5, 0.6667, 0.0661], ["C", 0.5, 0.1667, 0.0661], ["C", 0.6667, 0.5, 0.0661], ["C", 0.8333, 0.8333, 0.0661], ["C", 0.6667, 1.0, 0.0661], ["C", 0.8333, 0.3333, 0.0661], ["C", 0.0, 0.6667, 0.0661], ["C", 0.0, 0.1667, 0.0661], ["Si", 0.1667, 0.5, 0.1059], ["Si", 0.3333, 0.8333, 0.1059], ["Si", 0.1667, 1.0, 0.1059], ["Si", 0.3333, 0.3333, 0.1059], ["Si", 0.5, 0.6667, 0.1059], ["Si", 0.5, 0.1667, 0.1059], ["Si", 0.6667, 0.5, 0.1059], ["Si", 0.8333, 0.8333, 0.1059], ["Si", 0.6667, 1.0, 0.1059], ["Si", 0.8333, 0.3333, 0.1059], ["Si", 0.0, 0.6667, 0.1059], ["Si", 0.0, 0.1667, 0.1059], ["C", 0.1667, 0.6667, 0.1192], ["C", 0.3333, 0.0, 0.1192], ["C", 0.1667, 0.1667, 0.1192], ["C", 0.3333, 0.5, 0.1192], ["C", 0.5, 0.8333, 0.1192], ["C", 0.5, 0.3333, 0.1192], ["C", 0.6667, 0.6667, 0.1192], ["C", 0.8333, 0.0, 0.1192], ["C", 0.6667, 0.1667, 0.1192], ["C", 0.8333, 0.5, 0.1192], ["C", 0.0, 0.8333, 0.1192], ["C", 0.0, 0.3333, 0.1192], ["Si", 0.1667, 0.6667, 0.1589], ["Si", 0.3333, 0.0, 0.1589], ["Si", 0.1667, 0.1667, 0.1589], ["Si", 0.3333, 0.5, 0.1589], ["Si", 0.5, 0.8333, 0.1589], ["Si", 0.5, 0.3333, 0.1589], ["Si", 0.6667, 0.6667, 0.1589], ["Si", 0.8333, 0.0, 0.1589], ["Si", 0.6667, 0.1667, 0.1589], ["Si", 0.8333, 0.5, 0.1589], ["Si", 0.0, 0.8333, 0.1589], ["Si", 0.0, 0.3333, 0.1589], ["C", 1.0, 0.5, 0.172], ["C", 0.1667, 0.8333, 0.172], ["C", 0.0, 0.0, 0.172], ["C", 0.1667, 0.3333, 0.172], ["C", 0.3333, 0.6667, 0.172], ["C", 0.3333, 0.1667, 0.172], ["C", 0.5, 0.5, 0.172], ["C", 0.6667, 0.8333, 0.172], ["C", 0.5, 1.0, 0.172], ["C", 0.6667, 0.3333, 0.172], ["C", 0.8333, 0.6667, 0.172], ["C", 0.8333, 0.1667, 0.172], ["Si", 1.0, 0.5, 0.2118], ["Si", 0.1667, 0.8333, 0.2118], ["Si", 0.0, 0.0, 0.2118], ["Si", 0.1667, 0.3333, 0.2118], ["Si", 0.3333, 0.6667, 0.2118], ["Si", 0.3333, 0.1667, 0.2118], ["Si", 0.5, 0.5, 0.2118], ["Si", 0.6667, 0.8333, 0.2118], ["Si", 0.5, 1.0, 0.2118], ["Si", 0.6667, 0.3333, 0.2118], ["Si", 0.8333, 0.6667, 0.2118], ["Si", 0.8333, 0.1667, 0.2118], ["C", 0.1667, 0.6667, 0.2251], ["C", 0.3333, 0.0, 0.2251], ["C", 0.1667, 0.1667, 0.2251], ["C", 0.3333, 0.5, 0.2251], ["C", 0.5, 0.8333, 0.2251], ["C", 0.5, 0.3333, 0.2251], ["C", 0.6667, 0.6667, 0.2251], ["C", 0.8333, 0.0, 0.2251], ["C", 0.6667, 0.1667, 0.2251], ["C", 0.8333, 0.5, 0.2251], ["C", 0.0, 0.8333, 0.2251], ["C", 0.0, 0.3333, 0.2251], ["H", 0.1667, 0.6667, 0.2476], ["H", 0.3333, 0.0, 0.2476], ["H", 0.1667, 0.1667, 0.2476], ["H", 0.3333, 0.5, 0.2476], ["H", 0.5, 0.8333, 0.2476], ["H", 0.5, 0.3333, 0.2476], ["H", 0.6667, 0.6667, 0.2476], ["H", 0.8333, 0.0, 0.2476], ["H", 0.6667, 0.1667, 0.2476], ["H", 0.8333, 0.5, 0.2476], ["H", 0.0, 0.8333, 0.2476], ["H", 0.0, 0.3333, 0.2476], ["B", 0.2548, 0.9791, 0.8065], ["B", 0.2518, 0.2605, 0.6271], ["Al", 0.0849, 0.1271, 0.9071], ["O", 0.5883, 0.6585, 0.7546], ["N", 0.152, 0.2965, 0.6121], ["O", 0.016, 0.1016, 0.8005], ["N", 0.0838, 0.0024, 0.7071], ["O", 0.1249, 0.2487, 0.8427], ["O", 0.8781, 0.6935, 0.6914], ["O", 0.3011, 0.6685, 0.9664], ["N", 0.8369, 0.1744, 0.9627], ["O", 0.4943, 0.4848, 0.6114], ["N", 0.534, 0.6822, 0.8181], ["Al", 0.241, 0.3942, 0.6799], ["Al", 0.2221, 0.6415, 0.8593], ["Al", 0.5208, 0.656, 0.8919], ["B", 0.2424, 0.6843, 0.676], ["N", 0.9124, 0.421, 0.9194], ["O", 0.1523, 0.6449, 0.6532], ["O", 0.1174, 0.1929, 0.7537], ["B", 0.073, 0.2368, 0.8167], ["N", 0.8728, 0.9338, 0.6549], ["B", 0.3908, 0.3535, 0.8838], ["B", 0.0534, 0.5313, 0.907], ["B", 0.5896, 0.3979, 0.8452], ["O", 0.5098, 0.5555, 0.9639], ["O", 0.2107, 0.0451, 0.829], ["O", 0.0807, 0.5979, 0.7803], ["Al", 0.0993, 0.7499, 0.7652], ["O", 0.4347, 0.3315, 0.8561], ["O", 0.368, 0.8579, 0.9075], ["O", 0.2715, 0.6055, 0.8235], ["O", 0.2854, 0.8259, 0.8606], ["N", 0.3055, 0.5918, 0.6841], ["Al", 0.5075, 0.1765, 0.632], ["B", 0.0957, 0.9579, 0.9519], ["B", 0.224, 0.003, 0.6257], ["B", 0.6444, 0.7403, 0.7303], ["O", 0.5131, 0.7195, 0.9266], ["O", 0.4598, 0.4718, 0.8986], ["O", 0.7718, 0.1859, 0.8731], ["Al", 0.6272, 0.1442, 0.8443], ["N", 0.028, 0.5112, 0.9669], ["O", 0.6406, 0.8181, 0.9665], ["N", 0.6952, 0.7789, 0.8754], ["O", 0.8843, 0.2089, 0.6116], ["Al", 0.6968, 0.7114, 0.8378], ["O", 0.6831, 0.4754, 0.7045], ["N", 0.3111, 0.1595, 0.6136], ["O", 0.8488, 0.6446, 0.9646], ["O", 0.274, 0.2928, 0.6547], ["Al", 0.0486, 0.9778, 0.6695], ["B", 0.0192, 0.2813, 0.6259], ["O", 0.1779, 0.8817, 0.6091], ["N", 0.0877, 0.3308, 0.7946], ["O", 0.546, 0.3201, 0.6566], ["O", 0.7782, 0.8361, 0.7251], ["O", 0.8648, 0.8288, 0.8254], ["O", 0.2705, 0.8318, 0.7455], ["O", 0.5206, 0.6904, 0.7121], ["O", 0.994, 0.9768, 0.9667], ["N", 0.2102, 0.9916, 0.655], ["B", 0.0724, 0.2125, 0.7776], ["O", 0.7934, 0.6273, 0.6127], ["O", 0.3978, 0.6408, 0.8641], ["N", 0.5244, 0.0324, 0.8738], ["O", 0.0174, 0.2464, 0.9122], ["O", 0.5396, 0.7916, 0.6653], ["B", 0.6372, 0.1023, 0.6734], ["B", 0.336, 0.0063, 0.962], ["B", 0.5067, 0.9835, 0.7998], ["B", 0.4114, 0.6433, 0.8342], ["O", 0.9587, 0.7018, 0.74], ["O", 0.3313, 0.5664, 0.7654], ["Al", 0.4998, 0.8762, 0.6319], ["B", 0.3875, 0.9054, 0.8806], ["B", 0.7495, 0.1114, 0.9411], ["O", 0.6663, 0.5388, 0.8451], ["O", 0.17, 0.614, 0.9247], ["N", 0.1805, 0.8944, 0.9644], ["N", 0.0694, 0.5062, 0.8779], ["Al", 0.4911, 0.3202, 0.6928], ["O", 0.9458, 0.4484, 0.7042], ["O", 0.0609, 0.5354, 0.6102], ["N", 0.6909, 0.8699, 0.616], ["O", 0.9495, 0.0011, 0.8833], ["O", 0.0806, 0.278, 0.7005], ["N", 0.6656, 0.0444, 0.9189], ["O", 0.3979, 0.0159, 0.8061], ["Al", 0.6915, 0.7764, 0.6516], ["N", 0.4549, 0.9759, 0.9643], ["O", 0.7583, 0.1664, 0.6855], ["Al", 0.3994, 0.5245, 0.7338], ["B", 0.8542, 0.9464, 0.6257], ["O", 0.4259, 0.1426, 0.7032], ["Al", 0.8805, 0.5545, 0.7142], ["Al", 0.0035, 0.3316, 0.9456], ["O", 0.9731, 0.9933, 0.6086], ["Al", 0.3332, 0.9899, 0.682], ["N", 0.6482, 0.5998, 0.6633], ["Al", 0.248, 0.1912, 0.8499], ["Al", 0.9437, 0.3074, 0.6862], ["O", 0.5008, 0.0202, 0.609], ["Al", 0.9403, 0.8355, 0.719], ["O", 0.362, 0.1487, 0.9662], ["Al", 0.8538, 0.4906, 0.9501], ["O", 0.6296, 0.0506, 0.8145], ["B", 0.1844, 0.6311, 0.6259], ["N", 0.5139, 0.034, 0.6587], ["N", 0.3536, 0.3675, 0.711], ["O", 0.1258, 0.0154, 0.926], ["Al", 0.1627, 0.1889, 0.7189], ["O", 0.6962, 0.3506, 0.9652], ["B", 0.8244, 0.8917, 0.8798], ["B", 0.1669, 0.6048, 0.9533], ["N", 0.4835, 0.8738, 0.7776], ["B", 0.7307, 0.593, 0.6848], ["B", 0.6503, 0.0841, 0.8903], ["B", 0.3779, 0.8554, 0.7598], ["Al", 0.6327, 0.4829, 0.6321], ["Al", 0.0223, 0.9412, 0.8101], ["N", 0.3322, 0.708, 0.6148], ["O", 0.6287, 0.3027, 0.838], ["B", 0.5549, 0.6884, 0.9526], ["Al", 0.5018, 0.706, 0.7819], ["O", 0.6455, 0.326, 0.6109], ["N", 0.1341, 0.8949, 0.7894], ["Al", 0.4874, 0.8862, 0.934], ["O", 0.2553, 0.2271, 0.8876], ["O", 0.2871, 0.8097, 0.6899], ["B", 0.4564, 0.6933, 0.6855], ["Al", 0.9332, 0.3222, 0.8887], ["O", 0.1479, 0.3306, 0.9645], ["O", 0.025, 0.3272, 0.6526], ["Al", 0.1808, 0.5238, 0.7894]]}, "structure_after_r2scan": {"lattice_angstrom": [[9.228, 5.328, 0.0], [-9.228, 5.328, 0.0], [0.0, 0.0, 47.545]], "sites_fractional": [["Si", 0.0125, 0.5085, 0.5762], ["Si", 0.1678, 0.8417, 0.5747], ["Si", 0.9939, 0.9971, 0.5744], ["Si", 0.1665, 0.3287, 0.576], ["Si", 0.334, 0.6743, 0.5783], ["Si", 0.3301, 0.1661, 0.5754], ["Si", 0.498, 0.4993, 0.5773], ["Si", 0.6701, 0.8381, 0.5782], ["Si", 0.5019, 0.0045, 0.5742], ["Si", 0.666, 0.3329, 0.5759], ["Si", 0.8253, 0.6579, 0.579], ["Si", 0.845, 0.1766, 0.577], ["C", 0.1712, 0.6758, 0.5626], ["C", 0.336, 0.0045, 0.5618], ["C", 0.1644, 0.163, 0.5621], ["C", 0.3323, 0.5025, 0.5648], ["C", 0.5028, 0.836, 0.5641], ["C", 0.4992, 0.3337, 0.5629], ["C", 0.6654, 0.6685, 0.5644], ["C", 0.8319, 0.0042, 0.5629], ["C", 0.6727, 0.17, 0.5636], ["C", 0.8368, 0.499, 0.5645], ["C", 0.9938, 0.8289, 0.5636], ["C", 0.0061, 0.3392, 0.5627], ["Si", 0.1676, 0.6682, 0.5233], ["Si", 0.3337, 0.001, 0.5227], ["Si", 0.1664, 0.1659, 0.5229], ["Si", 0.3331, 0.5008, 0.5243], ["Si", 0.5005, 0.8329, 0.5239], ["Si", 0.4995, 0.3332, 0.5234], ["Si", 0.6665, 0.6673, 0.5243], ["Si", 0.8323, 0.0006, 0.5234], ["Si", 0.6686, 0.1675, 0.5235], ["Si", 0.8342, 0.5, 0.5241], ["Si", 0.9978, 0.8313, 0.5237], ["Si", 0.001, 0.3343, 0.5233], ["C", 0.1667, 0.5, 0.5103], ["C", 0.3333, 0.8333, 0.5103], ["C", 0.1667, 1.0, 0.5103], ["C", 0.3333, 0.3333, 0.5103], ["C", 0.5, 0.6667, 0.5103], ["C", 0.5, 0.1667, 0.5103], ["C", 0.6667, 0.5, 0.5103], ["C", 0.8333, 0.8333, 0.5103], ["C", 0.6667, 1.0, 0.5103], ["C", 0.8333, 0.3333, 0.5103], ["C", 0.0, 0.6667, 0.5103], ["C", 0.0, 0.1667, 0.5103], ["Si", 0.1667, 0.5, 0.4705], ["Si", 0.3333, 0.8333, 0.4705], ["Si", 0.1667, 1.0, 0.4705], ["Si", 0.3333, 0.3333, 0.4705], ["Si", 0.5, 0.6667, 0.4705], ["Si", 0.5, 0.1667, 0.4705], ["Si", 0.6667, 0.5, 0.4705], ["Si", 0.8333, 0.8333, 0.4705], ["Si", 0.6667, 1.0, 0.4705], ["Si", 0.8333, 0.3333, 0.4705], ["Si", 0.0, 0.6667, 0.4705], ["Si", 0.0, 0.1667, 0.4705], ["C", 0.1667, 0.6667, 0.4572], ["C", 0.3333, 0.0, 0.4572], ["C", 0.1667, 0.1667, 0.4572], ["C", 0.3333, 0.5, 0.4572], ["C", 0.5, 0.8333, 0.4572], ["C", 0.5, 0.3333, 0.4572], ["C", 0.6667, 0.6667, 0.4572], ["C", 0.8333, 0.0, 0.4572], ["C", 0.6667, 0.1667, 0.4572], ["C", 0.8333, 0.5, 0.4572], ["C", 0.0, 0.8333, 0.4572], ["C", 0.0, 0.3333, 0.4572], ["Si", 0.1667, 0.6667, 0.4175], ["Si", 0.3333, 0.0, 0.4175], ["Si", 0.1667, 0.1667, 0.4175], ["Si", 0.3333, 0.5, 0.4175], ["Si", 0.5, 0.8333, 0.4175], ["Si", 0.5, 0.3333, 0.4175], ["Si", 0.6667, 0.6667, 0.4175], ["Si", 0.8333, 0.0, 0.4175], ["Si", 0.6667, 0.1667, 0.4175], ["Si", 0.8333, 0.5, 0.4175], ["Si", 0.0, 0.8333, 0.4175], ["Si", 0.0, 0.3333, 0.4175], ["C", 1.0, 0.5, 0.4044], ["C", 0.1667, 0.8333, 0.4044], ["C", 0.0, 0.0, 0.4044], ["C", 0.1667, 0.3333, 0.4044], ["C", 0.3333, 0.6667, 0.4044], ["C", 0.3333, 0.1667, 0.4044], ["C", 0.5, 0.5, 0.4044], ["C", 0.6667, 0.8333, 0.4044], ["C", 0.5, 1.0, 0.4044], ["C", 0.6667, 0.3333, 0.4044], ["C", 0.8333, 0.6667, 0.4044], ["C", 0.8333, 0.1667, 0.4044], ["Si", 1.0, 0.5, 0.3646], ["Si", 0.1667, 0.8333, 0.3646], ["Si", 0.0, 0.0, 0.3646], ["Si", 0.1667, 0.3333, 0.3646], ["Si", 0.3333, 0.6667, 0.3646], ["Si", 0.3333, 0.1667, 0.3646], ["Si", 0.5, 0.5, 0.3646], ["Si", 0.6667, 0.8333, 0.3646], ["Si", 0.5, 1.0, 0.3646], ["Si", 0.6667, 0.3333, 0.3646], ["Si", 0.8333, 0.6667, 0.3646], ["Si", 0.8333, 0.1667, 0.3646], ["C", 0.1667, 0.6667, 0.3513], ["C", 0.3333, 0.0, 0.3513], ["C", 0.1667, 0.1667, 0.3513], ["C", 0.3333, 0.5, 0.3513], ["C", 0.5, 0.8333, 0.3513], ["C", 0.5, 0.3333, 0.3513], ["C", 0.6667, 0.6667, 0.3513], ["C", 0.8333, 0.0, 0.3513], ["C", 0.6667, 0.1667, 0.3513], ["C", 0.8333, 0.5, 0.3513], ["C", 0.0, 0.8333, 0.3513], ["C", 0.0, 0.3333, 0.3513], ["H", 0.1667, 0.6667, 0.3288], ["H", 0.3333, 0.0, 0.3288], ["H", 0.1667, 0.1667, 0.3288], ["H", 0.3333, 0.5, 0.3288], ["H", 0.5, 0.8333, 0.3288], ["H", 0.5, 0.3333, 0.3288], ["H", 0.6667, 0.6667, 0.3288], ["H", 0.8333, 0.0, 0.3288], ["H", 0.6667, 0.1667, 0.3288], ["H", 0.8333, 0.5, 0.3288], ["H", 0.0, 0.8333, 0.3288], ["H", 0.0, 0.3333, 0.3288], ["Si", 0.0048, 0.4996, 0.0026], ["Si", 0.1648, 0.8393, 0.0006], ["Si", 0.9967, 0.9929, 0.0006], ["Si", 0.162, 0.328, 0.9986], ["Si", 0.326, 0.6656, 0.0009], ["Si", 0.337, 0.1647, 1.0], ["Si", 0.5009, 0.5044, 0.999], ["Si", 0.6605, 0.8271, 0.001], ["Si", 0.4932, 0.9948, 0.0001], ["Si", 0.6694, 0.3324, 0.9988], ["Si", 0.8365, 0.6594, 0.9982], ["Si", 0.8287, 0.1633, 0.9999], ["C", 0.1663, 0.6711, 0.0142], ["C", 0.333, 0.0002, 0.0152], ["C", 0.1665, 0.1638, 0.0119], ["C", 0.3303, 0.4982, 0.0119], ["C", 0.4964, 0.8296, 0.0134], ["C", 0.5014, 0.3367, 0.0113], ["C", 0.6697, 0.6652, 0.0123], ["C", 0.8295, 0.9961, 0.0121], ["C", 0.6626, 0.1628, 0.0126], ["C", 0.8346, 0.4965, 0.0138], ["C", 0.9953, 0.8281, 0.0137], ["C", 0.9975, 0.3279, 0.0137], ["Si", 0.1668, 0.6684, 0.0535], ["Si", 0.3332, 0.9999, 0.0537], ["Si", 0.167, 0.1662, 0.0524], ["Si", 0.3326, 0.4993, 0.0524], ["Si", 0.4989, 0.8327, 0.0531], ["Si", 0.5004, 0.3341, 0.0522], ["Si", 0.6679, 0.6663, 0.0526], ["Si", 0.8325, 0.9991, 0.0527], ["Si", 0.6658, 0.1661, 0.0526], ["Si", 0.8334, 0.4995, 0.053], ["Si", 0.9991, 0.8317, 0.053], ["Si", 0.999, 0.3317, 0.0531], ["C", 0.1667, 0.5, 0.0661], ["C", 0.3333, 0.8333, 0.0661], ["C", 0.1667, 1.0, 0.0661], ["C", 0.3333, 0.3333, 0.0661], ["C", 0.5, 0.6667, 0.0661], ["C", 0.5, 0.1667, 0.0661], ["C", 0.6667, 0.5, 0.0661], ["C", 0.8333, 0.8333, 0.0661], ["C", 0.6667, 1.0, 0.0661], ["C", 0.8333, 0.3333, 0.0661], ["C", 0.0, 0.6667, 0.0661], ["C", 0.0, 0.1667, 0.0661], ["Si", 0.1667, 0.5, 0.1059], ["Si", 0.3333, 0.8333, 0.1059], ["Si", 0.1667, 1.0, 0.1059], ["Si", 0.3333, 0.3333, 0.1059], ["Si", 0.5, 0.6667, 0.1059], ["Si", 0.5, 0.1667, 0.1059], ["Si", 0.6667, 0.5, 0.1059], ["Si", 0.8333, 0.8333, 0.1059], ["Si", 0.6667, 1.0, 0.1059], ["Si", 0.8333, 0.3333, 0.1059], ["Si", 0.0, 0.6667, 0.1059], ["Si", 0.0, 0.1667, 0.1059], ["C", 0.1667, 0.6667, 0.1192], ["C", 0.3333, 0.0, 0.1192], ["C", 0.1667, 0.1667, 0.1192], ["C", 0.3333, 0.5, 0.1192], ["C", 0.5, 0.8333, 0.1192], ["C", 0.5, 0.3333, 0.1192], ["C", 0.6667, 0.6667, 0.1192], ["C", 0.8333, 0.0, 0.1192], ["C", 0.6667, 0.1667, 0.1192], ["C", 0.8333, 0.5, 0.1192], ["C", 0.0, 0.8333, 0.1192], ["C", 0.0, 0.3333, 0.1192], ["Si", 0.1667, 0.6667, 0.1589], ["Si", 0.3333, 0.0, 0.1589], ["Si", 0.1667, 0.1667, 0.1589], ["Si", 0.3333, 0.5, 0.1589], ["Si", 0.5, 0.8333, 0.1589], ["Si", 0.5, 0.3333, 0.1589], ["Si", 0.6667, 0.6667, 0.1589], ["Si", 0.8333, 0.0, 0.1589], ["Si", 0.6667, 0.1667, 0.1589], ["Si", 0.8333, 0.5, 0.1589], ["Si", 0.0, 0.8333, 0.1589], ["Si", 0.0, 0.3333, 0.1589], ["C", 1.0, 0.5, 0.172], ["C", 0.1667, 0.8333, 0.172], ["C", 0.0, 0.0, 0.172], ["C", 0.1667, 0.3333, 0.172], ["C", 0.3333, 0.6667, 0.172], ["C", 0.3333, 0.1667, 0.172], ["C", 0.5, 0.5, 0.172], ["C", 0.6667, 0.8333, 0.172], ["C", 0.5, 1.0, 0.172], ["C", 0.6667, 0.3333, 0.172], ["C", 0.8333, 0.6667, 0.172], ["C", 0.8333, 0.1667, 0.172], ["Si", 1.0, 0.5, 0.2118], ["Si", 0.1667, 0.8333, 0.2118], ["Si", 0.0, 0.0, 0.2118], ["Si", 0.1667, 0.3333, 0.2118], ["Si", 0.3333, 0.6667, 0.2118], ["Si", 0.3333, 0.1667, 0.2118], ["Si", 0.5, 0.5, 0.2118], ["Si", 0.6667, 0.8333, 0.2118], ["Si", 0.5, 1.0, 0.2118], ["Si", 0.6667, 0.3333, 0.2118], ["Si", 0.8333, 0.6667, 0.2118], ["Si", 0.8333, 0.1667, 0.2118], ["C", 0.1667, 0.6667, 0.2251], ["C", 0.3333, 0.0, 0.2251], ["C", 0.1667, 0.1667, 0.2251], ["C", 0.3333, 0.5, 0.2251], ["C", 0.5, 0.8333, 0.2251], ["C", 0.5, 0.3333, 0.2251], ["C", 0.6667, 0.6667, 0.2251], ["C", 0.8333, 0.0, 0.2251], ["C", 0.6667, 0.1667, 0.2251], ["C", 0.8333, 0.5, 0.2251], ["C", 0.0, 0.8333, 0.2251], ["C", 0.0, 0.3333, 0.2251], ["H", 0.1667, 0.6667, 0.2476], ["H", 0.3333, 0.0, 0.2476], ["H", 0.1667, 0.1667, 0.2476], ["H", 0.3333, 0.5, 0.2476], ["H", 0.5, 0.8333, 0.2476], ["H", 0.5, 0.3333, 0.2476], ["H", 0.6667, 0.6667, 0.2476], ["H", 0.8333, 0.0, 0.2476], ["H", 0.6667, 0.1667, 0.2476], ["H", 0.8333, 0.5, 0.2476], ["H", 0.0, 0.8333, 0.2476], ["H", 0.0, 0.3333, 0.2476], ["B", 0.2428, 0.9297, 0.8077], ["B", 0.2498, 0.2522, 0.6269], ["Al", 0.0662, 0.0976, 0.9069], ["O", 0.5774, 0.6211, 0.7537], ["N", 0.1524, 0.2921, 0.6119], ["O", 0.0118, 0.0577, 0.7992], ["N", 0.0761, 0.9784, 0.7066], ["O", 0.116, 0.2026, 0.8417], ["O", 0.8746, 0.6732, 0.6905], ["O", 0.3018, 0.6637, 0.9653], ["N", 0.8316, 0.1621, 0.9631], ["O", 0.4922, 0.4793, 0.6112], ["N", 0.5222, 0.6334, 0.8183], ["Al", 0.228, 0.3764, 0.6792], ["Al", 0.2144, 0.6039, 0.8593], ["Al", 0.5102, 0.6177, 0.8922], ["B", 0.2388, 0.6705, 0.6755], ["N", 0.9048, 0.4024, 0.9194], ["O", 0.1481, 0.6356, 0.6529], ["O", 0.1273, 0.1649, 0.7538], ["B", 0.0635, 0.1904, 0.8159], ["N", 0.8678, 0.9198, 0.6546], ["B", 0.3776, 0.3148, 0.8839], ["B", 0.047, 0.5041, 0.9063], ["B", 0.5761, 0.3507, 0.8457], ["O", 0.5093, 0.5392, 0.9641], ["O", 0.1963, 0.9965, 0.8301], ["O", 0.0663, 0.5508, 0.7786], ["Al", 0.0865, 0.7062, 0.7648], ["O", 0.4224, 0.285, 0.857], ["O", 0.3584, 0.8358, 0.9106], ["O", 0.2607, 0.5654, 0.8234], ["O", 0.2767, 0.7861, 0.863], ["N", 0.2993, 0.5756, 0.683], ["Al", 0.5061, 0.1675, 0.6313], ["B", 0.0877, 0.9413, 0.9519], ["B", 0.2218, 0.9948, 0.6253], ["B", 0.6347, 0.7107, 0.7301], ["O", 0.5057, 0.6902, 0.9257], ["O", 0.4496, 0.4334, 0.8984], ["O", 0.7616, 0.1518, 0.8736], ["Al", 0.6168, 0.1003, 0.8449], ["N", 0.0274, 0.5047, 0.9665], ["O", 0.6212, 0.8029, 0.9658], ["N", 0.6849, 0.7364, 0.8753], ["O", 0.8855, 0.2062, 0.6116], ["Al", 0.6864, 0.6651, 0.8383], ["O", 0.6763, 0.4577, 0.7036], ["N", 0.3087, 0.1519, 0.6133], ["O", 0.8477, 0.6381, 0.9641], ["O", 0.2687, 0.2791, 0.6546], ["Al", 0.041, 0.9555, 0.6691], ["B", 0.0206, 0.2756, 0.6259], ["O", 0.175, 0.8745, 0.6086], ["N", 0.0767, 0.2873, 0.7945], ["O", 0.5425, 0.308, 0.6561], ["O", 0.7697, 0.8054, 0.7255], ["O", 0.8518, 0.7847, 0.8249], ["O", 0.261, 0.7901, 0.7461], ["O", 0.5104, 0.669, 0.7125], ["O", 0.992, 0.9713, 0.9664], ["N", 0.2064, 0.9796, 0.6545], ["B", 0.0714, 0.1748, 0.7771], ["O", 0.7904, 0.622, 0.6123], ["O", 0.3864, 0.5988, 0.8641], ["N", 0.5159, 0.9914, 0.8748], ["O", 0.004, 0.2205, 0.9129], ["O", 0.5351, 0.7774, 0.6658], ["B", 0.6312, 0.0822, 0.6732], ["B", 0.333, 0.9994, 0.962], ["B", 0.4959, 0.9366, 0.8009], ["B", 0.4, 0.5989, 0.8341], ["O", 0.9496, 0.673, 0.7397], ["O", 0.321, 0.5265, 0.7659], ["Al", 0.4978, 0.8662, 0.6312], ["B", 0.3779, 0.8692, 0.8831], ["B", 0.743, 0.0906, 0.942], ["O", 0.6537, 0.4918, 0.8459], ["O", 0.1676, 0.5815, 0.9237], ["N", 0.1776, 0.8866, 0.9646], ["N", 0.0584, 0.4725, 0.8775], ["Al", 0.4828, 0.3023, 0.6919], ["O", 0.9336, 0.4227, 0.7036], ["O", 0.059, 0.5281, 0.6097], ["N", 0.6861, 0.8635, 0.6159], ["O", 0.9307, 0.9718, 0.8829], ["O", 0.0722, 0.2544, 0.7011], ["N", 0.6598, 0.0165, 0.9201], ["O", 0.386, 0.9677, 0.8076], ["Al", 0.6862, 0.7643, 0.6512], ["N", 0.4506, 0.9688, 0.9647], ["O", 0.7528, 0.1393, 0.6853], ["Al", 0.3929, 0.4963, 0.7335], ["B", 0.8497, 0.9378, 0.6258], ["O", 0.4216, 0.126, 0.7026], ["Al", 0.8707, 0.5311, 0.7131], ["Al", 0.9977, 0.3173, 0.9458], ["O", 0.969, 0.9868, 0.6086], ["Al", 0.3292, 0.9748, 0.6812], ["N", 0.6444, 0.5878, 0.6629], ["Al", 0.2358, 0.1444, 0.8508], ["Al", 0.9368, 0.2834, 0.6864], ["O", 0.5007, 0.0151, 0.6088], ["Al", 0.9349, 0.8109, 0.7189], ["O", 0.3575, 0.1411, 0.9661], ["Al", 0.852, 0.4817, 0.9501], ["O", 0.6199, 0.0051, 0.8153], ["B", 0.1818, 0.6239, 0.6256], ["N", 0.5093, 0.0198, 0.6582], ["N", 0.3455, 0.3459, 0.7098], ["O", 0.108, 0.9837, 0.9248], ["Al", 0.1601, 0.1664, 0.7179], ["O", 0.6944, 0.344, 0.9652], ["B", 0.8095, 0.8561, 0.8798], ["B", 0.1656, 0.5904, 0.9524], ["N", 0.4734, 0.8301, 0.7784], ["B", 0.7257, 0.5762, 0.6839], ["B", 0.6416, 0.0492, 0.8915], ["B", 0.3677, 0.8118, 0.7605], ["Al", 0.6301, 0.4739, 0.6313], ["Al", 0.0126, 0.8961, 0.8105], ["N", 0.3295, 0.7016, 0.6146], ["O", 0.6106, 0.254, 0.837], ["B", 0.5472, 0.6681, 0.9521], ["Al", 0.4917, 0.6625, 0.7823], ["O", 0.6435, 0.3204, 0.6106], ["N", 0.1243, 0.8471, 0.7903], ["Al", 0.4779, 0.86, 0.9372], ["O", 0.2392, 0.1923, 0.8877], ["O", 0.2859, 0.7963, 0.6896], ["B", 0.4495, 0.6756, 0.6854], ["Al", 0.9176, 0.2937, 0.8893], ["O", 0.1443, 0.3234, 0.9646], ["O", 0.0274, 0.3158, 0.6534], ["Al", 0.1684, 0.481, 0.7894]]}, "definitions": "The barrier for holes is the channel's valence edge less the insulator's, and that for electrons is the insulator's conduction edge less the channel's. By our own rule, the glass's valence edge passes over one filled level for every 20 anions, which in oxides usually puts it 0.2 to 0.7 eV under the highest, and with nitrogen can put it further. Its conduction edge passes over up to as many empty levels that are spread over fewer than ten atoms.", "run_times": ["r²SCAN and HSE06 on the channel's crystal (8 atoms): 8 s on 16 vCPUs (Intel Xeon).", "melt, quench and vibrations of the glass with PET-MAD, 6 runs (134 atoms): 3,518 to 6,356 s each on 4 vCPUs (AMD EPYC).", "r²SCAN relaxation of the glass in the DFT code, 6 runs (134 atoms): 129 to 418 s each on 16 vCPUs (AMD EPYC, Intel Xeon).", "levels of the glass in the DFT code, once with HSE06 and twice with dielectric-dependent PBE0, 6 runs (134 atoms): 173 to 423 s each on 16 vCPUs (AMD EPYC, Intel Xeon).", "melt and quench of the insulator on the channel with PET-MAD, 10 runs (303 atoms): 1,075 to 1,946 s each on 16 vCPUs (AMD EPYC, Intel Xeon).", "r²SCAN relaxation of the stack in the DFT code, 10 runs (399 atoms): 224 to 490 s each on 16 vCPUs (Intel Xeon)."]}